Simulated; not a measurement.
{"formula": "YZr5O12", "space_group": "P1", "property": "effective masses", "method": {"name": "r²SCAN without spin–orbit coupling or phonons, as the bare bands' conductivity masses, averaged over each edge's carriers at 300 K", "program": "The DFT code and BoltzTraP2 26.3.1", "known_error": "We have no test on magnets or on bands as narrow as its electrons' and holes', whose masses depend strongly on the functional, and whose real carriers often hop as small polarons."}, "notes": ["A carrier's mass is the harmonic mean over directions.", "The distance to the next band is the least at one k-point, among the states within 0.1 eV of the edge.", "A density-of-states mass is that of one band with both spins which would hold as many carriers.", "The moments are held in their order, which a real crystal may have lost at 300 K. Another order, even of nearly the same energy, can halve or double a heavy mass.", "Coordinates of k are in the reciprocal axes of the conventional cell.", "The remaining notes are on the crystal's structure and ground state.", "Where the moments lie on non-metals, the gap in r²SCAN can be far narrower than a hybrid functional's.", "r²SCAN can choose the wrong magnetic order, or give one to a crystal that really has none."], "caution": "Some of these results are doubtful; see the notes after them.", "values": {"electron_mass_mₑ": 5.7, "electron_masses_by_direction_mₑ": {"at 29° from the normal to the ac plane": 2.1, "at 43° from c": 34, "at 44° from the normal to the ab plane": 38}, "electron_density_of_states_mass_mₑ": 5.7, "effective_density_of_conduction_states_at_300_K_per_cm3": 3.4e+20, "conduction_bottom_at": "zone-boundary point k = (0.5, 0, 0)", "distance_to_the_next_conduction_band_of_its_spin_eV": 3.27, "distance_to_the_conduction_bottom_of_the_other_spin_eV": 3.35, "hole_mass_mₑ": 4.0, "hole_masses_by_direction_mₑ": {"at 40° from the normal to the bc plane": 2.5, "at 35° from b": 4.0, "at 21° from the normal to the ab plane": 10}, "hole_density_of_states_mass_mₑ": 3.0, "effective_density_of_valence_states_at_300_K_per_cm3": 1.3e+20, "valence_top_at": "Γ", "distance_to_the_next_valence_band_of_its_spin_eV": 0.11, "distance_to_the_valence_top_of_the_other_spin_eV": 0.07}, "structure": {"cell": {"a": 5.208, "b": 6.372, "c": 7.371, "alpha": 107.68, "beta": 90.59, "gamma": 113.01}, "sites": [["Y", "1a", 0, 0, 0], ["Zr", "1a", 0.0631, 0.0391, 0.5143], ["Zr", "1a", 0.346, 0.7063, 0.1787], ["Zr", "1a", 0.3553, 0.6761, 0.6393], ["Zr", "1a", 0.6889, 0.318, 0.839], ["Zr", "1a", 0.6961, 0.3375, 0.3588], ["O", "1a", 0.0029, 0.6427, 0.9738], ["O", "1a", 0.0753, 0.6946, 0.4027], ["O", "1a", 0.2668, 0.974, 0.7522], ["O", "1a", 0.2939, 0.0556, 0.2571], ["O", "1a", 0.3798, 0.399, 0.0015], ["O", "1a", 0.453, 0.3384, 0.6125], ["O", "1a", 0.5006, 0.5799, 0.3836], ["O", "1a", 0.532, 0.7352, 0.9198], ["O", "1a", 0.7491, 0.9858, 0.3006], ["O", "1a", 0.7742, 0.0038, 0.7105], ["O", "1a", 0.804, 0.2677, 0.0912], ["O", "1a", 0.9709, 0.3797, 0.5941]], "relaxed_in": "r²SCAN", "starting_structure": "a calculated one from the Alexandria database"}, "ground_state": {"method": "r²SCAN", "program": "dft", "energy_above_hull_meV_per_atom": 87, "magnetic_order": "ferromagnetic"}, "notes_on_the_results": {"notes": ["HSE06 puts the valence top near k = (0.27, 0.28, −0.44), so the holes' masses may differ from these.", "The gap of these bands, 0.99 eV, is well under HSE06's, 2.20, so their edges may be other states than the real ones, or have other shapes.", "The remaining notes are on the crystal's structure and ground state.", "The crystal's relaxation began in space group C2 with 18 atoms in the primitive cell, and didn't keep that symmetry."]}, "run_times": {"this_property": ["r²SCAN single point with band energies, 5 runs (18 atoms, 180 k-points, spin-polarised): from 33 s (bands at 21 k-points) to 92 s (bands at 320 k-points) on 16 vCPUs (AMD EPYC), summing to 5.3 min.", "BoltzTraP2, band interpolation and Boltzmann transport (18 atoms, 8 bands, 425 irreducible k-points): 10 s on 4 vCPUs (Intel Xeon).", "Together these used 86 vCPU-minutes."]}}